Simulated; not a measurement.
{"formula": "BaMg3Au2", "space_group": "P6/mmm", "property": "relaxed structure and formation energy", "method": {"name": "r²SCAN", "program": "dft", "known_error": "On alloys and other crystals with few anions or none in our tests, it missed measured formation enthalpies by 0.05 eV per atom and volumes by 1.5% on average. Its competing phases and elements may have used any of our builds. Put on one zero, their energies agreed within 0.13 meV per atom in nine of ten, but about one magnetic run in fifty ended in another state."}, "notes": ["A learned potential took the relaxation's first steps, and DFT finished it. No distortion of lower symmetry was looked for, except any that an order of spins or orbitals brings, so the crystal may be unstable against one.", "The values with spin–orbit coupling rest on a further run, with no atom moved. All the others leave it out.", "The hull is built from a list of measured and predicted phases of these elements, in the same method. Most of those were relaxed by a learned potential and then loosely by DFT, which in a few left the potential's cell as it was.", "In our tests the cohesive energies of 22 transition metals missed by 0.4 eV per atom on average, and a compound carries its elements' errors in proportion.", "The states at the Fermi level are averaged over about 0.1 eV.", "A label such as Ba1 counts that element's sites, in the structure's order.", "The formation energy is relative to bcc Ba, hcp Mg and fcc Au.", "Our list of phases has no other structure of this formula, so none was compared."], "values": {"formation_energy_eV_per_atom": -0.555, "energy_above_hull_meV_per_atom": 19, "cohesive_energy_eV_per_atom": 2.89, "band_gap_eV": 0.0, "states_at_fermi_level_per_eV_per_atom": 0.47, "unenhanced_sommerfeld_coefficient_mJ_per_K2_per_mol_of_atoms": 1.1, "density_g_per_cm3": 6.85, "volume_Å3_per_atom": 24.4, "magnetic_order": "none", "formation_energy_with_spin_orbit_eV_per_atom": -0.562, "band_gap_with_spin_orbit_eV": 0.0, "states_at_fermi_level_with_spin_orbit_per_eV_per_atom": 0.49, "dimensions_of_bonding": 3, "is_polar": false, "nearest_neighbours_Å": {"Mg–Au": 2.84, "Ba–Au": 3.46}, "neighbours": {"Ba1": "6 Au at 3.50 Å, 12 Mg at 3.89 Å and 2 Ba at 4.46 Å", "Ba2": "6 Au at 3.46 Å and 12 Mg (6 at 3.75 and 6 at 3.80 Å)", "Mg1": "4 Au at 2.89 Å, 4 Mg at 3.10 Å and 4 Ba at 3.80 Å", "Mg2": "4 Au at 2.84 Å, 4 Mg (2 at 3.10 and 2 at 3.18 Å) and 4 Ba (2 at 3.75 and 2 at 3.89 Å)", "Au": "6 Mg (4 at 2.84 and 2 at 2.89 Å), 3 Ba (2 at 3.46 and 1 at 3.50 Å) and 2 Au at 3.50 Å"}, "lowest_mixture_of_other_formulas": [{"formula": "BaMg4Au2", "space_group": "P4_2/mnm", "share_of_atoms": 0.583, "formation_energy_eV_per_atom": -0.519, "structure_is_from": "Alexandria"}, {"formula": "BaMg2Au2", "space_group": "I4/mmm", "share_of_atoms": 0.417, "formation_energy_eV_per_atom": -0.65, "structure_is_from": "OQMD"}], "energy_above_that_mixture_meV_per_atom": 19}, "structure": {"cell": {"a": 10.658, "c": 4.464}, "sites": [["Ba", "1a", 0, 0, 0], ["Ba", "2d", "1/3", "2/3", 0.5], ["Mg", "3f", 0.5, 0, 0], ["Mg", "6k", 0.2985, 0, 0.5], ["Au", "6l", 0.1898, 0.3796, 0]], "relaxed_in": "r²SCAN", "before_relaxation": {"source": "a calculated one from the Alexandria database", "space_group": "P6/mmm", "cell": {"a": 10.731, "c": 4.502}, "sites": [["Ba", "1a", 0, 0, 0], ["Ba", "2d", "1/3", "2/3", 0.5], ["Mg", "3f", 0.5, 0, 0], ["Mg", "6k", 0.2965, 0, 0.5], ["Au", "6l", 0.1898, 0.3796, 0]]}}, "notes_on_the_results": {"notes": ["The relaxed crystal is itself among the listed phases, one from Alexandria.", "No lower state came from starting with parallel spins."]}, "run_times": {"relaxation_and_ground_state": ["The learned potential PET-MAD, first guess at the structure, which DFT may not use (18 atoms): 9 s on 4 vCPUs (Intel Xeon).", "r²SCAN single point, 2 runs (18 atoms): 25 s (128 k-points, light settings) and 39 s (45 k-points, spin-polarised) on 4 vCPUs (AMD EPYC).", "r²SCAN single point, 3 runs (18 atoms): from 12 s (275 k-points) to 15 s (128 k-points, spin-polarised, light settings) on 16 vCPUs (AMD EPYC), summing to 42 s.", "r²SCAN relaxation, 2 runs (18 atoms, 5 steps): 16 s (128 k-points) and 19 s (275 k-points) on 16 vCPUs (AMD EPYC).", "r²SCAN single point with band energies (18 atoms, 144 k-points, bands at 88 k-points): 22 s on 16 vCPUs (AMD EPYC).", "r²SCAN single point with density of states (18 atoms, 63 k-points, 504-point k-mesh for the density of states): 18 s on 16 vCPUs (AMD EPYC).", "r²SCAN+SOC single point with density of states (18 atoms, 63 k-points, 504-point k-mesh for the density of states): 44 s on 16 vCPUs (AMD EPYC).", "Together these used 48 vCPU-minutes."]}}